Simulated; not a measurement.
{"formula": "RbMnPuBr6", "space_group": "P-31c", "property": "magnetic ground state among collinear orders", "method": {"name": "r²SCAN+U (U = 1.7 eV on Mn and 1 eV on Pu)", "program": "dft", "known_error": "On oxides and halides with a U in our tests, it told rightly whether a magnet has a net moment or is an antiferromagnet in 158 of 184, missed measured ordered moments by 0.3 μB on average, and gave an order to 10 of 11 that really have none."}, "notes": ["The moments are spins alone, and a site's is that within a sphere whose radius is about 0.4 of its atom's shortest bond.", "The values with spin–orbit coupling rest on a further run, with no atom moved and the spins started along c. All the others leave it out. A small change in an actinide's spin doesn't show that the coupling matters little.", "The moments on plutonium are the spins alone, without the orbital moment, which opposes the spin and is usually as large or larger. The real moments on plutonium, and their order, may be quite different, or they may vanish. With five 5f electrons plutonium's real moment is about 1 μB at most, and with six it is zero, so a larger spin here doesn't mean a larger real moment.", "In our tests on five chlorides and bromides, the gap in r²SCAN with a U was up to 1.5 eV too narrow.", "With spin–orbit coupling a gap in r²SCAN+U is usually too narrow, so it needn't be nearer the real one than the gap without."], "caution": "Some of these results are doubtful; see the notes after them.", "structure": {"cell": {"a": 7.265, "c": 15.044}, "sites": [["Rb", "2b", 0, 0, 0], ["Mn", "2c", "1/3", "2/3", 0.25], ["Pu", "2d", "2/3", "1/3", 0.25], ["Br", "12i", 0.0184, 0.3776, 0.1441]], "relaxed_in": "r²SCAN+U (U = 1.7 eV on Mn and 1 eV on Pu)", "starting_structure": "a calculated one from the Alexandria database"}, "values": {"magnetic_order": "antiferromagnetic", "kind_of_order_is_decided_in_this_method": true, "net_moment_μB_per_formula_unit": 0.0, "site_moments_μB": {"Mn": [4.58, -4.58], "Pu": [4.81, -4.81], "Br": [0.04, -0.04]}, "with_spin_orbit": {"sizes_of_spin_moments_μB": {"Mn": 4.58, "Pu": 4.64}}, "without_it_on_the_same_k_points": {"sizes_of_spin_moments_μB": {"Mn": 4.58, "Pu": 4.81}}, "list_of_orders": [{"order": "the ground state's order (spins opposed in all of the Mn–Pu pairs at 4.20 Å and none at 7.51 Å)", "energy_meV_per_magnetic_atom": -1.2}, {"order": "spins opposed in all of the Mn–Pu pairs at 4.20 Å and half at 7.51 Å", "energy_meV_per_magnetic_atom": -1.2}, {"order": "Mn opposed to Pu (spins opposed in all of the Mn–Pu pairs at 4.20 Å and all at 7.51 Å)", "energy_meV_per_magnetic_atom": -1.2}, {"order": "spins opposed in 2/3 of the Mn–Pu pairs at 4.20 Å and half at 7.51 Å", "energy_meV_per_magnetic_atom": -1.0}, {"order": "parallel spins", "energy_meV_per_magnetic_atom": 0}]}, "ground_state": {"method": "r²SCAN+U", "program": "dft", "energy_above_hull_meV_per_atom": 20}, "notes_on_the_results": {"notes": ["By their coarse meshes of k-points, the list's energies can be several meV off.", "Spins are opposed in all of the Mn–Pu pairs at 4.19 Å. The spins form alternating (100) layers, 2.1 to 4.2 Å apart.", "This is the lowest state found from 19 collinear starts. The list's distances and energies, per Mn or Pu atom, are from rougher runs with fewer k-points, on the structure relaxed from parallel spins. With the two compared states relaxed and with the full k-points, this state lies 1.3 meV per Mn or Pu atom below parallel spins. The list leaves out further states, from −0.9 up.", "An order of the f orbitals shifts atoms by up to 0.02 Å, which is averaged out in the structure that is given.", "The electrons with a U may settle in several states, and this is the lowest that a search found in this cell. The orbitals with a U have less symmetry than the starting structure, and the atoms were free to follow. A run that starts from free atoms' orbitals, with high parallel spins, ends instead in a metal. That lies 54 meV per atom above the lowest state that a search of the orbitals finds, with both on a starting guess that a learned potential had relaxed and DFT hadn't."]}}